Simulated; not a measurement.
{"formula": "HfSnS3", "space_group": "Pnma", "property": "infrared spectrum", "method": {"name": "r²SCAN+rVV10, from the harmonic vibrations at Γ and the Born charges, with the response to a field in r²SCAN", "program": "dft", "known_error": "In our tests of r²SCAN on 200 measured infrared and Raman lines of 41 crystals, half of the frequencies were within 1.6% and nine in ten within 7%, soft ones worst, but no intensity was compared with a measurement."}, "notes": ["By symmetry, the optical modes are 10Ag + 5B1g + 10B2g + 5B3g, seen in Raman spectra alone; 9B1u + 4B2u + 9B3u, seen in infrared spectra alone; and 5Au, seen in neither.", "Only a few kinds of bond are examined in naming a mode's motion, so it may also stretch others.", "The lines are at their harmonic, transverse frequencies. Stability away from Γ wasn't calculated. Intensities are areas, averaged over directions and for a mole of the formula as it's written. A relative one has the largest as 100, and is null where symmetry forbids the line. Brackets give the direction of the field that is absorbed. Only the main shares of the kinetic energy are given.", "The values leave out spin–orbit coupling.", "The remaining notes are on the crystal's structure and ground state.", "The gap in r²SCAN+rVV10 is typically 20 to 30% too narrow, by our tests."], "values": {"infrared_active_lines": 22, "strongest_line_cm-1": 168, "its_intensity_km_per_mol": 1126, "total_intensity_km_per_mol": 2557, "highest_polar_longitudinal_frequency_cm-1": 337, "lines": [{"frequency_cm-1": 29, "symmetry": "Au", "relative_intensity": null, "raman_active": false, "kinetic_energy": "Hf 53%, Sn 26%, S 21%"}, {"frequency_cm-1": 32, "symmetry": "B1u (∥ c)", "relative_intensity": 0, "raman_active": false, "kinetic_energy": "Hf 50%, Sn 29%, S 21%"}, {"frequency_cm-1": 40, "symmetry": "B3u (∥ a)", "relative_intensity": 0, "raman_active": false, "kinetic_energy": "Sn 88%"}, {"frequency_cm-1": 45, "symmetry": "Ag", "relative_intensity": null, "raman_active": true, "kinetic_energy": "Sn 86%"}, {"frequency_cm-1": 50, "symmetry": "B1g", "relative_intensity": null, "raman_active": true, "kinetic_energy": "Sn 55%, Hf 31%"}, {"frequency_cm-1": 52, "symmetry": "B2g", "relative_intensity": null, "raman_active": true, "kinetic_energy": "Sn 67%, S 21%"}, {"frequency_cm-1": 53, "symmetry": "B1u (∥ c)", "relative_intensity": 4, "raman_active": false, "kinetic_energy": "Sn 59%, Hf 27%"}, {"frequency_cm-1": 53, "symmetry": "B3g", "relative_intensity": null, "raman_active": true, "kinetic_energy": "Sn 52%, Hf 36%"}, {"frequency_cm-1": 56, "symmetry": "B2g", "relative_intensity": null, "raman_active": true, "kinetic_energy": "Hf 73%, Sn 15%"}, {"frequency_cm-1": 57, "symmetry": "Ag", "relative_intensity": null, "raman_active": true, "kinetic_energy": "Hf 69%, Sn 16%"}, {"frequency_cm-1": 60, "symmetry": "B3u (∥ a)", "relative_intensity": 0, "raman_active": false, "kinetic_energy": "Hf 74%, S 22%"}, {"frequency_cm-1": 65, "symmetry": "Au", "relative_intensity": null, "raman_active": false, "kinetic_energy": "Sn 61%, Hf 31%"}, {"frequency_cm-1": 65, "symmetry": "B2u (∥ b)", "relative_intensity": 0, "raman_active": false, "kinetic_energy": "Sn 55%, Hf 38%"}, {"frequency_cm-1": 69, "symmetry": "B1g", "relative_intensity": null, "raman_active": true, "kinetic_energy": "Hf 62%, Sn 33%"}, {"frequency_cm-1": 69, "symmetry": "Ag", "relative_intensity": null, "raman_active": true, "kinetic_energy": "Sn 55%, Hf 33%"}, {"frequency_cm-1": 70, "symmetry": "B3g", "relative_intensity": null, "raman_active": true, "kinetic_energy": "Hf 57%, Sn 37%"}, {"frequency_cm-1": 85, "symmetry": "B2g", "relative_intensity": null, "raman_active": true, "kinetic_energy": "Sn 74%"}, {"frequency_cm-1": 109, "symmetry": "B3u (∥ a)", "relative_intensity": 0, "raman_active": false, "kinetic_energy": "Sn 54%, Hf 30%, S 16%"}, {"frequency_cm-1": 114, "symmetry": "B1u (∥ c)", "relative_intensity": 2, "raman_active": false, "kinetic_energy": "Sn 58%, Hf 24%, S 18%"}, {"frequency_cm-1": 133, "symmetry": "B2g", "relative_intensity": null, "raman_active": true, "kinetic_energy": "Hf 68%, S 16%, Sn 16%"}, {"frequency_cm-1": 134, "symmetry": "Ag", "relative_intensity": null, "raman_active": true, "kinetic_energy": "Hf 63%, Sn 21%, S 17%"}, {"frequency_cm-1": 168, "symmetry": "B2u (∥ b)", "relative_intensity": 100, "raman_active": false, "kinetic_energy": "S 78%, Hf 16%", "motion": "stretches Hf–S"}, {"frequency_cm-1": 169, "symmetry": "Au", "relative_intensity": null, "raman_active": false, "kinetic_energy": "S 81%, Hf 15%", "motion": "stretches Hf–S"}, {"frequency_cm-1": 190, "symmetry": "B3u (∥ a)", "relative_intensity": 9, "raman_active": false, "kinetic_energy": "S 88%", "motion": "stretches Sn–S"}, {"frequency_cm-1": 193, "symmetry": "B1u (∥ c)", "relative_intensity": 18, "raman_active": false, "kinetic_energy": "S 84%", "motion": "stretches Sn–S"}, {"frequency_cm-1": 200, "symmetry": "B1g", "relative_intensity": null, "raman_active": true, "kinetic_energy": "S 91%", "motion": "stretches Hf–S"}, {"frequency_cm-1": 201, "symmetry": "B3g", "relative_intensity": null, "raman_active": true, "kinetic_energy": "S 93%", "motion": "stretches Hf–S"}, {"frequency_cm-1": 205, "symmetry": "Ag", "relative_intensity": null, "raman_active": true, "kinetic_energy": "S 92%", "motion": "stretches Sn–S"}, {"frequency_cm-1": 216, "symmetry": "B2g", "relative_intensity": null, "raman_active": true, "kinetic_energy": "S 90%", "motion": "stretches Sn–S"}, {"frequency_cm-1": 227, "symmetry": "B2u (∥ b)", "relative_intensity": 5, "raman_active": false, "kinetic_energy": "S 91%", "motion": "stretches Sn–S"}, {"frequency_cm-1": 227, "symmetry": "B1g", "relative_intensity": null, "raman_active": true, "kinetic_energy": "S 91%", "motion": "stretches Sn–S"}, {"frequency_cm-1": 229, "symmetry": "Au", "relative_intensity": null, "raman_active": false, "kinetic_energy": "S 90%", "motion": "stretches Sn–S"}, {"frequency_cm-1": 230, "symmetry": "B3g", "relative_intensity": null, "raman_active": true, "kinetic_energy": "S 90%", "motion": "stretches Sn–S"}, {"frequency_cm-1": 236, "symmetry": "B1u (∥ c)", "relative_intensity": 10, "raman_active": false, "kinetic_energy": "S 85%", "motion": "stretches Hf–S and Sn–S"}, {"frequency_cm-1": 240, "symmetry": "B3u (∥ a)", "relative_intensity": 53, "raman_active": false, "kinetic_energy": "S 80%", "motion": "stretches Hf–S and Sn–S"}, {"frequency_cm-1": 249, "symmetry": "B2u (∥ b)", "relative_intensity": 4, "raman_active": false, "kinetic_energy": "S 100%", "motion": "stretches Hf–S"}, {"frequency_cm-1": 250, "symmetry": "Au", "relative_intensity": null, "raman_active": false, "kinetic_energy": "S 100%", "motion": "stretches Hf–S"}, {"frequency_cm-1": 257, "symmetry": "B1g", "relative_intensity": null, "raman_active": true, "kinetic_energy": "S 99%", "motion": "stretches Hf–S"}, {"frequency_cm-1": 257, "symmetry": "B3g", "relative_intensity": null, "raman_active": true, "kinetic_energy": "S 100%", "motion": "stretches Hf–S"}, {"frequency_cm-1": 258, "symmetry": "B2g", "relative_intensity": null, "raman_active": true, "kinetic_energy": "S 84%", "motion": "stretches Hf–S"}, {"frequency_cm-1": 262, "symmetry": "Ag", "relative_intensity": null, "raman_active": true, "kinetic_energy": "S 85%", "motion": "stretches Hf–S"}, {"frequency_cm-1": 263, "symmetry": "Ag", "relative_intensity": null, "raman_active": true, "kinetic_energy": "S 87%", "motion": "stretches Sn–S"}, {"frequency_cm-1": 272, "symmetry": "B2g", "relative_intensity": null, "raman_active": true, "kinetic_energy": "S 88%", "motion": "stretches Sn–S"}, {"frequency_cm-1": 275, "symmetry": "B3u (∥ a)", "relative_intensity": 0, "raman_active": false, "kinetic_energy": "S 95%", "motion": "stretches Hf–S and Sn–S"}, {"frequency_cm-1": 281, "symmetry": "B1u (∥ c)", "relative_intensity": 12, "raman_active": false, "kinetic_energy": "S 74%, Hf 26%", "motion": "stretches Hf–S"}, {"frequency_cm-1": 286, "symmetry": "B3u (∥ a)", "relative_intensity": 1, "raman_active": false, "kinetic_energy": "S 89%", "motion": "stretches Hf–S and Sn–S"}, {"frequency_cm-1": 288, "symmetry": "Ag", "relative_intensity": null, "raman_active": true, "kinetic_energy": "S 90%", "motion": "stretches Hf–S"}, {"frequency_cm-1": 293, "symmetry": "B1u (∥ c)", "relative_intensity": 1, "raman_active": false, "kinetic_energy": "S 92%", "motion": "stretches Sn–S and Hf–S"}, {"frequency_cm-1": 296, "symmetry": "B1u (∥ c)", "relative_intensity": 6, "raman_active": false, "kinetic_energy": "S 89%", "motion": "stretches Hf–S"}, {"frequency_cm-1": 305, "symmetry": "B2g", "relative_intensity": null, "raman_active": true, "kinetic_energy": "S 90%", "motion": "stretches Hf–S"}, {"frequency_cm-1": 306, "symmetry": "Ag", "relative_intensity": null, "raman_active": true, "kinetic_energy": "S 90%", "motion": "stretches Hf–S and Sn–S"}, {"frequency_cm-1": 315, "symmetry": "B3u (∥ a)", "relative_intensity": 0, "raman_active": false, "kinetic_energy": "S 77%, Hf 19%", "motion": "stretches Hf–S"}, {"frequency_cm-1": 316, "symmetry": "B2g", "relative_intensity": null, "raman_active": true, "kinetic_energy": "S 91%", "motion": "stretches Hf–S and Sn–S"}, {"frequency_cm-1": 333, "symmetry": "B1u (∥ c)", "relative_intensity": 0, "raman_active": false, "kinetic_energy": "S 99%", "motion": "stretches Hf–S"}, {"frequency_cm-1": 334, "symmetry": "B2g", "relative_intensity": null, "raman_active": true, "kinetic_energy": "S 96%", "motion": "stretches Hf–S"}, {"frequency_cm-1": 336, "symmetry": "B3u (∥ a)", "relative_intensity": 0, "raman_active": false, "kinetic_energy": "S 99%", "motion": "stretches Hf–S"}, {"frequency_cm-1": 336, "symmetry": "Ag", "relative_intensity": null, "raman_active": true, "kinetic_energy": "S 99%", "motion": "stretches Hf–S"}]}, "structure": {"cell": {"a": 9.232, "b": 3.694, "c": 13.888}, "sites": [["Hf", "4c", 0.1604, 0.25, 0.0498], ["Sn", "4c", 0.0439, 0.25, 0.6712], ["S", "4c", 0.0142, 0.25, 0.8933], ["S", "4c", 0.1723, 0.25, 0.4942], ["S", "4c", 0.2691, 0.25, 0.2158]], "relaxed_in": "r²SCAN+rVV10", "starting_structure": "a measured one from the Crystallography Open Database"}, "ground_state": {"method": "r²SCAN+rVV10", "program": "dft", "energy_above_hull_meV_per_atom": 0, "magnetic_order": "none"}, "notes_on_the_results": {"notes": ["The Born charges, as means over directions and each element's atoms, are 4.77 for Hf, 2.90 for Sn and −2.55 for S. A line's dipole needn't follow from the mean Born charges, since their principal values run from 2.40 to 6.55 for Hf, from 2.31 to 3.44 for Sn and from −3.69 to −1.46 for S."]}, "run_times": {"this_property": ["r²SCAN+rVV10 finite-difference Γ-point phonons with their ground state (20 atoms, 60 k-points): 4.0 min on 16 vCPUs (AMD EPYC).", "r²SCAN DFPT permittivity and Born charges with their ground state (20 atoms, 60 k-points, further k-points of its own for the field's response): 2.6 min on 16 vCPUs (AMD EPYC).", "Together these used 1.8 vCPU-hours."]}}